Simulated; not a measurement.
{"formula": "HgCd3S4", "space_group": "P-43m", "property": "dielectric response", "method": {"name": "r²SCAN perturbation theory for the field, and r²SCAN+rVV10 finite displacements for the vibrations, at 0 K", "program": "dft", "known_error": "In our tests against measurements, in r²SCAN, electronic permittivities of main-group and closed-shell compounds were typically 4% too high (65 crystals), and static ones under 20 were 4% off (85, mostly measured at room temperature)."}, "notes": ["In our tests on crystals that have gaps under 1.5 eV and no Pb or Bi, the electronic permittivity was up to 40% off.", "The indices and the reflectance, at normal incidence, hold well below the gap and above the vibrations, and the polarisability is by Clausius and Mossotti's relation.", "Tensors have x along a and y in the plane of a and b, and a Born tensor is that of the atom at its site's listed position, with a row for each direction of the field.", "The listed frequencies are harmonic, at Γ and transverse, with each degenerate set given once. Stability away from Γ wasn't calculated.", "The static permittivity is for a cell that keeps its shape, so it leaves out any part from a piezoelectric strain.", "The values leave out spin–orbit coupling.", "The remaining notes are on the crystal's structure and ground state.", "Without spin–orbit coupling, a narrow gap in r²SCAN+rVV10 of a compound of Sb, Te, Hg or Tl can be too wide as well as too narrow."], "caution": "Some of these results are doubtful; see the notes after them.", "values": {"static_permittivity": 11.4, "electronic_permittivity": 6.26, "ionic_permittivity": 5.15, "refractive_index": 2.5, "principal_refractive_indices": [2.501, 2.501, 2.501], "birefringence": 0.0, "reflectance_below_the_gap": 0.184, "electronic_polarisability_Å3_per_formula_unit": 30.6, "static_permittivity_tensor": [[11.4, 0, 0], [0, 11.4, 0], [0, 0, 11.4]], "electronic_permittivity_tensor": [[6.26, 0, 0], [0, 6.26, 0], [0, 0, 6.26]], "born_charges_e": [{"site": "Hg", "mean": 2.61}, {"site": "Cd", "mean": 2.22, "tensor": [[2.07, 0, 0], [0, 2.3, 0], [0, 0, 2.3]]}, {"site": "S", "mean": -2.32, "tensor": [[-2.32, -0.1, -0.1], [-0.1, -2.32, -0.1], [-0.1, -0.1, -2.32]]}], "infrared_active_frequencies_cm-1": [31, 137, 218, 270], "permittivity_that_each_adds": [0.88, 0.07, 4.08, 0.12], "other_optical_frequencies_cm-1": [50, 278, 284, 290], "highest_polar_longitudinal_frequency_cm-1": 289}, "structure": {"cell": {"a": 5.861}, "sites": [["Hg", "1a", 0, 0, 0], ["Cd", "3c", 0, 0.5, 0.5], ["S", "4e", 0.2518, 0.2518, 0.2518]], "relaxed_in": "r²SCAN+rVV10", "starting_structure": "a calculated one from the Alexandria database"}, "ground_state": {"method": "r²SCAN+rVV10", "program": "dft", "energy_above_hull_meV_per_atom": 15, "magnetic_order": "none"}, "notes_on_the_results": {"notes": ["The least direct gap is only 1.03 eV in r²SCAN, whose gaps are usually too narrow, so the electronic permittivity and the figures that follow from it may be too large. In our tests r²SCAN's ε∞ was 7% above measurement in GaAs, but 29% in Cu₂O, whose band edge has d states.", "Of the 5.15 that the ions add to the mean permittivity, 4.08 comes from the vibration at 218 cm⁻¹ (kinetic energy 80% S and 18% Cd) and 0.88 from that at 31 cm⁻¹ (50% Hg and 40% Cd). The polar vibrations' mean frequency, weighted by what each adds and taken over inverse squares, is 71 cm⁻¹.", "The lowest optical vibration's kinetic energy is 50% Hg and 40% Cd, and the highest one's 100% S."]}, "run_times": {"this_property": ["r²SCAN+rVV10 finite-difference Γ-point phonons with their ground state (8 atoms, 108 k-points): 24 s on 16 vCPUs (AMD EPYC).", "r²SCAN DFPT permittivity and Born charges with their ground state (8 atoms, 108 k-points, 500-point k-mesh for the density and further k-points of its own for the field's response): 65 s on 4 vCPUs (AMD EPYC).", "Together these used 11 vCPU-minutes."]}}